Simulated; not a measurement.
{"formula": "Rb4Mg3H10", "space_group": "Cmce", "property": "point defect", "of": {"defect": "Al on Mg's site", "site": ["Mg", "4a", 0, 0, 0]}, "method": {"name": "HSE06 supercell at one k-point, with the atoms held where r²SCAN left them after a search in PBEsol, and corrected for its size", "program": "VASP 6.6.1, with our DFT code for the band gap and the permittivities, and pydefect 0.10.1 for the correction"}, "notes": ["Charges from +1 to −1 were calculated, in a supercell of 102 atoms whose images lie 11.4 Å apart. There, at one mean-value k-point, away from Γ, VASP relaxed eleven defect structures with PBEsol, and then, with r²SCAN, the best at each charge that the defect held. A relaxation stops, often at its first step in the second functional, once it is predicted to gain under 4 meV more in the first or 8 meV in the second, and that gain is counted. One that runs out of steps may have up to 50 meV left. The size correction (after Kumagai and Oba) uses a static permittivity of 6.8 to 10.8 by axis. Of two sites it is on the one that is lowest at a charge of +1, by 0.20 eV in PBEsol. Its other charges were started only there, and on another site its levels may differ.", "Only the nearest neighbours are listed, so longer bonds may be left out.", "The remaining notes are on the crystal's structure and ground state.", "The gap in r²SCAN is typically 20 to 30% too narrow, by our tests."], "caution": "Some of these results are doubtful; see the notes after them.", "values": {"host_band_gap_eV": 4.46, "stable_charges": null, "transition_levels": [{"charges": "+1/0", "above_valence_band_eV": null, "below_conduction_band_eV": null}, {"charges": "0/-1", "above_valence_band_eV": null, "below_conduction_band_eV": null}]}, "structure": {"cell": {"a": 6.004, "b": 14.091, "c": 13.393}, "sites": [["Rb", "8f", 0, 0.04, 0.3611], ["Rb", "8f", 0, 0.243, 0.1042], ["Mg", "4a", 0, 0, 0], ["Mg", "8f", 0, 0.1239, 0.844], ["H", "8e", 0.25, 0.3856, 0.25], ["H", "8f", 0, 0.0252, 0.1447], ["H", "8f", 0, 0.2426, 0.3554], ["H", "16g", 0.2135, 0.0988, 0.9616]], "relaxed_in": "r²SCAN", "starting_structure": "a calculated one from the Materials Project"}, "ground_state": {"method": "r²SCAN", "program": "our DFT code", "energy_above_hull_meV_per_atom": 0, "magnetic_order": "none"}, "notes_on_the_results": {"notes": ["VASP then ran HSE06 on three of the defect's structures and on the perfect cell, with the atoms held. Those are the states that were stable in r²SCAN or might become so, and the hybrid hasn't tested any other charge. The valence-band top is the perfect cell's highest level, moved by r²SCAN's step from its k-point to the true top, and the gap of 4.5 eV is HSE06's by our DFT code.", "As the Fermi level rises through the gap, the defect's charge seems to go from +1 to 0, then −1. (+1/0) isn't settled: at a charge of 0, the study in r²SCAN, with self-interaction taken out, traps its electron, and the hybrid binds it less than that study does, and by under 0.6 eV if at all, on a structure from that study. Whatever that state's energy, the charges +1 and −1 cross 4.31 eV above the valence-band top and 0.15 eV below the conduction-band bottom, so the donor level is at least that deep. (0/−1) isn't settled: at a charge of 0, the study in r²SCAN, with self-interaction taken out, traps its electron, and the hybrid binds it less than that study does, and by under 0.6 eV if at all, on a structure from that study. The charge of −1 may not be stable at all, since the state at a charge of 0 may lie lower.", "Counting from the valence-band top, the study from r²SCAN's energies, in the same gap, has (+1/0) at 3.63 eV. That study's energy at a charge of 0 isn't plain r²SCAN's, whose self-interaction tends to spread a carrier. The trapped electron's energy is taken from its orbital, as calculated in the same structure without that carrier. Not all of that study's levels are settled.", "At a charge of +1, it has 6 H at 1.76 Å, where Mg had 6 H at 1.96 Å. At a charge of −1, it has 6 H at 1.88 to 1.91 Å, where Mg had 6 H at 1.96 Å.", "With self-interaction taken out, the study in r²SCAN traps an electron 0.83 eV from the conduction-band bottom, at a charge of 0. Methods can differ by half an eV or more on such a carrier, even on one structure.", "These further numbers aren't settled. A state at a charge of 0 isn't counted, since a carrier is bound less than in r²SCAN with its self-interaction taken out. If it is counted, then by HSE06's own states, at +1, 0 and −1, (+1/0) lies 0.23 eV below the conduction-band bottom, and (0/−1) lies 0.08 eV below the conduction-band bottom.", "No starting structure put a second electron into the first one's distortion, so a state with two may lie lower than any here, which would deepen its level or add one.", "HSE06 often makes so wide a gap too narrow, by a few tenths of an eV or, in the widest, by over 2 eV, so levels may lie further from one edge or both than is given, and one just inside the true gap may be missed."], "on_the_method": {"known_error": "Twenty donors' levels were 0.13 eV from measured ones on average, but the eight deeper than 0.1 eV were 0.3 off and the worst 1.2."}}, "run_times": {"this_property": ["Our DFT code, r²SCAN single point (34 atoms, 16 k-points): 17 s on 4 vCPUs (Intel Xeon).", "Our DFT code, HSE06 single point with band energies (34 atoms, 12 k-points, bands at 4 k-points): 3.0 min on 16 vCPUs (Intel Xeon).", "Our DFT code, r²SCAN single point with band energies (34 atoms, 40 k-points, bands at 4 k-points): 16 s on 16 vCPUs (Intel Xeon).", "Our DFT code, r²SCAN DFPT Γ-point phonons, permittivity and Born charges with their ground state (34 atoms, 16 k-points, further k-points of its own for the field's response): 1.7 min on 16 vCPUs (Intel Xeon).", "pydefect, finite-size charge corrections, 16 runs: 2 to 8 s each on 4 vCPUs (AMD EPYC), summing to 50 s.", "Its runs, timed or not, include those on the perfect crystal, and the semilocal search for the defect's structures."]}}